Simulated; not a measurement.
{"formula": "Ru6AlSi5", "space_group": "Immm", "property": "surface energy and work function", "of": {"face": "(0 1 1)", "terminations": ["half a plane of Ru, with Si at 0.40 Å, Ru at 0.88 Å, Si at 1.28 Å and Ru at 1.69 Å beneath it as cut", "half a plane of Ru, with Si at 0.49 Å, Ru at 0.91 Å and Al at 1.36 Å beneath it as cut"]}, "method": {"name": "r²SCAN on a slab", "program": "dft", "known_error": "In our r²SCAN tests, work functions were 0.2 eV too low on average and up to 0.7 (37 faces of 16 crystals), and five elements' mean surface energies within 21% of measurement; compounds' are untested."}, "notes": ["The surface stress is rough: in our test on one face of a metal, it went from 0.8 to 1.9 N/m with the mesh and the thickness.", "The cut leaves half of one plane on each side, and a face that ends in a whole plane can have very different values.", "The cut breaks 35.4 Ru–Si (2.50 to 2.54 Å), 17.7 Ru–Ru (2.84 to 3.00 Å), 7.1 Ru–Al (2.55 to 2.57 Å) and 3.5 Al–Si (2.92 Å) bonds per nm², for the two new faces together.", "The slab's two sides differ, so its energy and stress are their means, and any pair of numbers is in the order of the terminations.", "The slab is bare and stoichiometric. A learned potential (PET-OMat) chose its cut and starting positions, from which r²SCAN relaxed it, with its middle held. A reconstruction may have been missed, and no other thickness was tried."], "values": {"mean_surface_energy_J_per_m2": 2.46, "work_function_eV": [4.33, 4.32], "mean_tensile_surface_stress_averaged_over_directions_N_per_m": 1.9, "outer_atoms_move_out_from_slab_middle_A": [{"Ru": -0.15}, {"Ru": -0.16}]}, "structure": {"cell": {"a": 4.126, "b": 5.841, "c": 12.381}, "sites": [["Ru", "4g", 0, 0.2567, 0], ["Ru", "8l", 0, 0.2466, 0.3308], ["Al", "2b", 0, 0.5, 0.5], ["Si", "2c", 0.5, 0.5, 0], ["Si", "4i", 0, 0, 0.163], ["Si", "4j", 0.5, 0, 0.3325]], "relaxed_in": "r²SCAN", "starting_structure": "a guess, made by putting other elements into another crystal's structure, and relaxing or resizing it with learned potentials", "slab": {"atoms": 48, "thickness_A": 10.6, "surface_cell": {"a": 7.15, "b": 8.25, "gamma": 106.8}}}, "ground_state": {"method": "r²SCAN", "program": "dft", "energy_above_hull_meV_per_atom": 0, "magnetic_order": "none"}, "notes_on_the_results": {"notes": ["Another cut of this face gives 2.49 J/m², as the mean of its two sides.", "Another cut of this face gives 2.55 J/m²."]}, "run_times": {"this_property": ["The learned potential PET-OMat, first guess at the structure, which DFT may not use (12 atoms): 12 s on 4 vCPUs (AMD EPYC).", "The learned potential PET-OMat, screening and relaxations of candidate slabs, 4 runs (at most 112 atoms): from 18 s (1 face) to 4.5 min (15 faces) on 16 vCPUs, summing to 6.2 min.", "r²SCAN relaxation in a fixed cell, 5 runs (cell with vacuum): from 22 s (24 atoms, 63 k-points, 5 steps) to 4.5 min (48 atoms, 30 k-points, 5 steps) on 16 vCPUs (Intel Xeon), summing to 8.0 min.", "r²SCAN single point, 9 runs: from 51 s (12 atoms, 1,600 k-points) to 2.2 min (48 atoms, 56 k-points, cell with vacuum) on 16 vCPUs (Intel Xeon), summing to 11 min.", "Together these used 6.8 vCPU-hours.", "These runs were for 5 cuts of its faces together."]}}